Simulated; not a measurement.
{"step": "CO2* → CO* + O*", "covered_by": "CO*, 12 in the cell, or 9.7 a nm²", "face": "tetragonal MoSi₂(112)", "about": "Part of a network of reactions for the thermal atomic layer deposition of MoSi2 on itself. The slab was cut from the crystal at rev-vdW-DF2's lattice (a = 3.215, c = 7.867 Å), and is 8.3 Å thick, with its lowest 57% of atoms held and Si outermost. In rev-vdW-DF2 it had the lowest surface energy of 19 endings of 9 low-index faces that aren't polar, each in its smallest cell, at chemical potentials midway between those of the film's equilibria with its two neighbouring solids. In rev-vdW-DF2's tests of this slab with Cl, CO and an adatom, a finer k-mesh than the energies' moved an energy of adsorption by up to 0.02 eV (1.8%), a wider cell (where the site was the same) by 0.03 eV (2.3%), and more held layers by 0.09 eV (7.4%), where the percentages are of those energies' mean size. Its outer atoms shift off their symmetric places, in patterns that lie within 0.02 eV a cell of one another. The film is taken to be this form of the crystal, though it may grow in another, or be amorphous.", "method": "Plane-wave PAW DFT in our DFT code. rev-vdW-DF2 made the structures and vibrations, from starts that learned potentials proposed, and r²SCAN+rVV10, optB88-vdW and RPBE are single points on those structures. optB88-vdW is close kin to rev-vdW-DF2, so their agreement shows little. RPBE has no dispersion, so it binds large fragments too weakly, to the slab and to each other. A star marks what is adsorbed. Energies are electronic, with no zero-point energy unless they say so. PET-MAD ran with D3 dispersion. The slab is Mo24Si60, with its lowest 48 atoms held, in a cell of 1.24 nm² by 25 Å, with a dipole correction. Its k-mesh is 2×2 shifted for structures and 3×3 for energies, which are extrapolated from a Gaussian smearing of 0.2 eV. Each energy had a search for lower electronic states. rev-vdW-DF2's also tested for a magnet, and the other methods have spin only where it found one. In a bond or a structure the slab's atoms are marked (s) and the layer's (l), and z is from the slab's highest atom under the layer alone. Atoms count as bonded within 1.22 times the sum of their covalent radii plus 0.1 Å, and hollows of different stacking aren't told apart. Wavenumbers are with the slab held still, so by the reduced mass the stretch of a bond to one of its atoms is too low, by up to about half where that atom is much the lighter. The layer is held still too, so the stretch of a heavy atom's bond to one of its light atoms can be several times too low. The layer's copies are spectators, and whatever the equation names is added to them. Every structure has that same count, which stay whole on the slab but are arranged anew, and its energy is taken against the layer alone, as its own search arranged it, which needn't be the lowest way. What is added can squeeze the spectators into the rest of a small cell, which can cost more than on a wide face at this coverage. Only a metal atom that is added, bare or in a complex, may bond to spectators, and not if one of its ligands is their like. Any other bond to one counts as another species, and so as another step. Whether such a layer would form, or last at a process's temperature, isn't tested here. Each reactant and product is at its lowest found, in a cell of its own with the whole layer.", "the_layer_alone_in_rev-vdW-DF2": {"copies_by_their_bonds": {"C to 2 Si": 5, "C to 1 Mo": 3, "C to 1 Mo and 1 Si": 2, "C to 2 Si; O to 1 Si": 1, "C to 1 Si": 1}, "it_rebuilds_the_face": "It moves atoms of the slab by up to about 1.7 Å."}, "search": "The learned potential PET-MAD began 18 scans and 40 guesses with the bonds half made, tried tops in 112 further arrangements of the spectators, and refined the lowest. DFT tried 1 of its lowest paths, and a lower one may exist. Moves between sites, of the spectators too, are taken to be faster than the step.", "known_errors": ["Against 15 barriers of small molecules on Ru, Rh, Ir and NiAl, derived from measurements (three are those of functionals that match molecular beams, one of them RPBE), the mean absolute error was 0.41 eV (46% of the mean size) in rev-vdW-DF2, 0.50 (55%) in r²SCAN+rVV10, 0.35 (39%) in optB88-vdW and 0.16 (18%) in RPBE. On average rev-vdW-DF2 put the 7 from the gas 0.56 eV (77%) too low, the 5 splittings on the surface 0.29 eV (31%) too low and the 3 recombinations 0.28 eV (22%) too high. In rev-vdW-DF2, 29 differences between them of over 0.2 eV (0.87 on average) were 58% off, and 86% had the right sign. So rev-vdW-DF2 missed our pass mark (0.2 eV and 25%, with differences under 50% off and 85% right in sign). RPBE met it. Trends between faces are barely tested. No measured case had a halogen, a precursor or a large ligand, or was on Mo or a silicide.", "That check is of clean faces. Among spectators only two values were checked, water's binding among O on Ru and CO's barrier to burning among O on Rh (with 0.44 of a layer, against the measured 0.5), and the mean absolute error was 0.18 eV (20% of the mean size) in rev-vdW-DF2, 0.33 (37%) in r²SCAN+rVV10, 0.18 (21%) in optB88-vdW and 0.27 (30%) in RPBE. These are too few for a pass.", "A lower arrangement may exist. A fragment that is no step's reactant has seldom had such a start.", "Of 161 random states and tops on covered faces, a search twice as long from another seed found one lower by over 0.1 eV for 29 (18%), by 1.12 eV at most, and only a higher one for 25. It found one for 1 of the 2 that had none.", "In 14 random cases with no spin in the narrower cells, VASP's r²SCAN+rVV10 gave the saddles' heights over their two ends within 0.008 eV of this program's on average (1.0% of their mean size), and 0.04 eV at worst."], "outcome": "The top is a saddle that was converged on DFT's forces, with a negative curvature along its mode. DFT relaxations from its two sides gave the structures before and after it. Those could stop at 0.05 eV/Å, so either may be a shelf and no true minimum.", "top_above_the_free_molecule_eV": {"covered": {"rev-vdW-DF2": 0.17, "r²SCAN+rVV10": -0.21, "optB88-vdW": -0.17, "RPBE": 1.77, "range": "1.98 eV, 341% of their mean size (0.38 eV without RPBE)", "signs": "differ"}, "clean": {"rev-vdW-DF2": -0.15, "r²SCAN+rVV10": -0.22, "optB88-vdW": -0.24, "RPBE": 0.49}}, "top_above_the_products_eV": {"clean": {"rev-vdW-DF2": 0.73, "r²SCAN+rVV10": 0.64, "optB88-vdW": 0.75, "RPBE": 0.57}}, "rise_of_the_top_from_the_clean_face_eV": {"rev-vdW-DF2": 0.32, "r²SCAN+rVV10": 0.01, "optB88-vdW": 0.07, "RPBE": 1.27, "range": "1.26 eV, 302% of their mean size (0.31 eV without RPBE)", "signs": "too near zero to tell"}, "rates": {"about": "By transition-state theory, at kT/h over the highest in free energy of the top and the two sides, with no tunnelling, diffusion or count of equivalent paths. Where two fragments meet, a constant is per site, and is to be multiplied by both coverages. The adsorbate's atoms vibrate harmonically on a rigid slab, with imaginary modes and those under 50 cm⁻¹ raised to that, which understates the entropy of what is loosely bound. They leave out the layer's own vibrations and the entropy of its arrangements. The reactants apart have no energy here, so no rise to them is counted.", "°C": [200, 300, 400]}, "in_rev-vdW-DF2": {"apart": {"CO*": "C to 2 Si; O to 1 Si", "O*": "O to 2 Si"}, "along_the_path": {"before": {"eV_against_the_top_on_the_structures_mesh": -0.91, "parting_C2–O3_Å": 1.39, "bonded": "C to 1 Si; O to 1 Si"}, "top": {"eV_against_the_top_on_the_structures_mesh": 0.0, "parting_C2–O3_Å": 1.78, "bonded": "C to 1 Si; O to 2 Si"}, "after": {"eV_against_the_top_on_the_structures_mesh": -0.91, "parting_C2–O3_Å": 3.19, "bonded": "O to 2 Si"}}, "at_the_top": {"bonds_to_the_slab_Å": {"C2–Si(s)": [1.92], "O3–Si(s)": [1.66, 2.16]}, "own_bonds_Å": {"O1–C2": 1.15, "C2–O3": 1.78}, "bader_charge_e": -1.55, "bader_charges_e": {"O1": -1.05, "C2": 0.82, "O3": -1.31}, "work_function_eV": {"the_layer_alone": 6.0, "with_it": 5.78}, "wavenumbers_cm-1": "226i 54 147 267 350 394 504 690 2001", "to_the_nearest_spectators_Å": ["O3–O(l) 2.79", "C2–C(l) 2.92", "O3–C(l) 3.10"], "structure_Å": "O1 0.00 0.00 2.99; C2 0.13 0.01 1.85; O3 1.45 -0.98 1.16; Si(s) 0.17 0.27 -0.05; Si(s) 1.09 -2.06 -0.04; O(l) 0.76 -3.62 0.59; C(l) -1.71 2.06 0.90; C(l) 3.07 1.50 0.23"}}, "notes": ["In rev-vdW-DF2 the minimum just before the top lies 0.39 eV below the lowest state that the reactant's own search found, so no energy or rate is taken from that state.", "Where a top lies below the reactants or the products, the barrier is only the rise to the higher of those."], "doubts": ["Some of these results are doubtful; see the notes after them."], "notes_on_the_results": {"doubts": ["CO*, with the layer, moves an atom of the slab by about 1.74 Å, so it doesn't simply lie on the face as that was cut.", "O*, with the layer, moves an atom of the slab by about 1.71 Å, so it doesn't simply lie on the face as that was cut.", "In rev-vdW-DF2 1 of 4 starts of O* didn't stay as they were. The lowest of those bonded to a spectator, or changed or pushed off one, 0.41 eV below the given state, which may be short-lived.", "The top, with the layer, moves an atom of the slab by about 1.82 Å, so it doesn't simply lie on the face as that was cut."]}, "run_times": ["a search for a fragment's layers with the learned potential PET-MAD (128 atoms): 5,764 s on 16 vCPUs (AMD EPYC).", "anneals by molecular dynamics, and relaxations with a learned potential, and not DFT (108 atoms): 107 s on one shared H100.", "relaxations with a learned potential, and not DFT (108 atoms): 2 s on one shared H100.", "rev-vdW-DF2 relaxation of a slab in our DFT code, 5 runs (108 atoms): 135 to 242 s each on 16 vCPUs (AMD EPYC).", "rev-vdW-DF2 single point on a slab in our DFT code, with a search for lower electronic states, 3 runs (108 to 111 atoms): 59 to 378 s each on 16 vCPUs (AMD EPYC, Intel Xeon).", "a search for a fragment's poses with the learned potential PET-MAD (87 atoms): 587 s on 16 vCPUs (AMD EPYC).", "a search for a step's saddles with the learned potential PET-MAD, 2 runs (87 to 111 atoms): 1,658 to 2,358 s each on 16 vCPUs (AMD EPYC).", "a search for a fragment's poses among spectators with the learned potential PET-MAD (111 atoms): 1,067 s on 16 vCPUs (Intel Xeon).", "rev-vdW-DF2 search for a saddle and its ends in our DFT code, with the learned potential PET-MAD choosing the steps (111 atoms): 800 s on 16 vCPUs (Intel Xeon).", "r²SCAN+rVV10 single point on a slab in our DFT code, with a search for lower electronic states, 2 runs (108 to 111 atoms): 115 to 187 s each on 16 vCPUs (AMD EPYC).", "optB88-vdW single point on a slab in our DFT code, with a search for lower electronic states, 2 runs (108 to 111 atoms): 49 to 57 s each on 16 vCPUs (AMD EPYC).", "RPBE single point on a slab in our DFT code, with a search for lower electronic states, 2 runs (108 to 111 atoms): 50 to 58 s each on 16 vCPUs (AMD EPYC, Intel Xeon).", "rev-vdW-DF2 force constants of an adsorbate by finite differences in our DFT code (111 atoms): 296 s on 16 vCPUs (AMD EPYC)."]}